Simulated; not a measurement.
{"formula": "Sr4GaBi", "space_group": "C2/c", "property": "electric field gradients and quadrupole couplings", "method": {"name": "r²SCAN", "program": "dft", "known_error": "In our tests on 74 crystals, none a known magnet or with a U, 83 quadrupole couplings lay typically 10% from the measured ones, but small ones can be far off, and in four salts with nearly degenerate d orbitals Fe's Mössbauer splittings were mostly 1.6 to 3 times too large."}, "notes": ["The gradients are for atoms at rest. Vzz is the tensor's principal value of largest size. A coupling is the size of eQVzz/h, for the isotope's tabulated quadrupole moment Q (Stone, IAEA, INDC(NDS)-0833, 2021, and for Bi arXiv:2503.19488). A site's number counts its element's sites in the structure's order. The gradients are calculated with harder PAW data than usual, which can change the gradients at elements other than Bi by about a tenth.", "Spin–orbit coupling is left out, which can move the gradients at and beside Bi. In our tests it moved some heavy elements' by next to nothing, and Bi's in Bi₂Se₃ by over half.", "The gradients are those of the magnetic state, whose order, uneven filling of the orbitals or slight distortion can give a site a gradient or an asymmetry that the structure's symmetry forbids. Where it makes a site's atoms differ, the largest is given. An NQR line leaves out the hyperfine field of that order, which would split it."], "caution": "Some of these results are doubtful; see the notes after them.", "structure": {"cell": {"a": 10.421, "b": 14.965, "c": 7.292, "beta": 121.7}, "sites": [["Sr", "8f", 0.1181, 0.1742, 0.09], ["Sr", "8f", 0.2081, 0.4401, 0.2813], ["Ga", "4e", 0, 0.0007, 0.25], ["Bi", "4e", 0, 0.6351, 0.25]], "relaxed_in": "r²SCAN", "starting_structure": "a calculated one from the Alexandria database"}, "values": {"sites": {"Sr1": {"Vzz_1e21_V_per_m2": -3.47, "asymmetry": 0.75, "isotope": "87Sr", "quadrupole_coupling_size_MHz": 25.6, "highest_NQR_line_MHz": 4.07}, "Sr2": {"Vzz_1e21_V_per_m2": -6.25, "asymmetry": 0.72, "isotope": "87Sr", "quadrupole_coupling_size_MHz": 46.1, "highest_NQR_line_MHz": 7.35}, "Ga": {"Vzz_1e21_V_per_m2": 10.1, "asymmetry": 0.28, "isotope": "69Ga", "quadrupole_coupling_size_MHz": 41.7, "highest_NQR_line_MHz": 21.1}, "Bi": {"Vzz_1e21_V_per_m2": 15.2, "asymmetry": 0.75, "Vzz_axis": "at 63° to its shortest bond (to Sr)", "isotope": "209Bi", "quadrupole_coupling_size_MHz": 156, "highest_NQR_line_MHz": 24.7}}}, "ground_state": {"method": "r²SCAN", "program": "dft", "energy_above_hull_meV_per_atom": 51, "magnetic_order": "ferromagnetic", "kind_of_order_is_decided_in_this_method": false}, "notes_on_the_results": {"notes": ["By Löwdin's projections, Bi's p orbital along the axis of Vzz holds 1.30 electrons, and the two across it 1.34 each on average. These counts move charge from anions to cations, so they compare only between sites with like neighbours, and to about 0.03 electron. In our tests an imbalance of under 0.2 electron followed the gradient poorly.", "At Sr1, Sr2 and Ga, a coarser mesh of k-points may change the gradient by up to a quarter, or by 0.04 × 10²¹ V/m² where it is small.", "The remaining notes are on the crystal's structure and ground state.", "The magnetic order is undecided, since a rougher run with opposed spins, which are slight within the atomic spheres, ended near or below parallel spins and wasn't followed up. DFT often gives a metal weak moments that the real one lacks, so this one's may not be real."]}, "run_times": {"this_property": ["r²SCAN single point with electric field gradients, 2 runs (12 atoms, spin-polarised, 800 eV cutoff): 4.4 min (192 k-points) and 7.1 min (360 k-points) on 16 vCPUs (Intel Xeon).", "r²SCAN single point (12 atoms, 192 k-points, spin-polarised): 2.3 min on 16 vCPUs (Intel Xeon).", "Together these used 3.7 vCPU-hours."]}}